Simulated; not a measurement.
{"formula": "Ca2CoWO6", "space_group": "C2/m", "property": "magnetic ground state among collinear orders", "method": {"name": "r²SCAN+U (U = 2.3 eV on Co and 3 eV on W)", "program": "dft", "known_error": "On oxides and halides with a U in our tests, it told rightly whether a magnet has a net moment or is an antiferromagnet in 158 of 184, missed measured ordered moments by 0.3 μB on average, and gave an order to 10 of 11 that really have none. Its competing phases and elements may have used any of our builds. Put on one zero, their energies agreed within 0.13 meV per atom in nine of ten, but about one magnetic run in fifty ended in another state."}, "notes": ["The moments are spins alone, and a site's is that within a sphere whose radius is about 0.4 of its atom's shortest bond.", "The values with spin–orbit coupling rest on a further run, with no atom moved and the spins started along c. All the others leave it out.", "In our tests on oxides, the gap in r²SCAN with a U missed measured ones by 0.5 eV on average, and was about as often too wide as too narrow."], "caution": "Some of these results are doubtful; see the notes after them.", "structure": {"cell": {"a": 9.502, "b": 5.498, "c": 5.501, "beta": 125.12}, "sites": [["Ca", "4i", 0.2505, 0, 0.7314], ["Co", "2a", 0, 0, 0], ["W", "2d", 0, 0.5, 0.5], ["O", "4i", 0.2641, 0, 0.1639], ["O", "8j", 0.0551, 0.2572, 0.3169]], "relaxed_in": "r²SCAN+U (U = 2.3 eV on Co and 3 eV on W)", "starting_structure": "a calculated one from the Alexandria database"}, "values": {"magnetic_order": "antiferromagnetic", "kind_of_order_is_decided_in_this_method": true, "net_moment_μB_per_formula_unit": 0.0, "site_moments_μB": {"Co": [2.61, -2.61]}, "with_spin_orbit": {"sizes_of_spin_moments_μB": {"Co": 2.6}}, "without_it_on_the_same_k_points": {"sizes_of_spin_moments_μB": {"Co": 2.61}}, "list_of_orders": [{"order": "the ground state's order (spins opposed in half of the Co–Co pairs at 5.50 Å)", "energy_meV_per_magnetic_atom": -8.4}, {"order": "spins opposed in 2/3 of the Co–Co pairs at 5.50 Å", "energy_meV_per_magnetic_atom": -1.8}, {"order": "parallel spins", "energy_meV_per_magnetic_atom": 0}, {"order": "no moments", "energy_meV_per_magnetic_atom": 2040}]}, "ground_state": {"method": "r²SCAN+U", "program": "dft", "energy_above_hull_meV_per_atom": 26}, "notes_on_the_results": {"notes": ["By their coarse meshes of k-points, the list's energies can be several meV off.", "The crystal lies 26 meV per atom above another structure of this formula, a measured one (COD 7222332) in space group P2_1/c.", "Spins are opposed in half of the Co–Co pairs at 5.50 Å and in all at 7.78 Å.", "This is the lowest state found from seven collinear starts. The list's distances and energies, per Co, are from rougher runs with fewer k-points, on the structure relaxed from parallel spins. With the full k-points, and relaxed only where that promised a gain, this state lies 8.4 meV per Co below parallel spins. Relaxing this order promised next to no gain, so its structure is the one to which the parallel start relaxed. In the list, the state at +2040 is a metal.", "The electrons with a U may settle in several states, and this is the lowest that a search found in this cell."]}}